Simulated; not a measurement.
{"step": "SiH3* → SiH2* + H*", "face": "hexagonal MoSi₂(10-11)", "about": "Part of a network of reactions for the thermal atomic layer deposition of MoSi2 on itself. The slab was cut from the crystal at rev-vdW-DF2's lattice (a = 4.612, c = 6.600 Å), and is 6.8 Å thick, with its lowest 45% of atoms held and Si outermost. In rev-vdW-DF2 it had the lowest surface energy, by only 0.7%, of 24 endings of 6 low-index faces that aren't polar, each in its smallest cell, at chemical potentials midway between those of the film's equilibria with its two neighbouring solids. In rev-vdW-DF2's tests of this slab with Cl, CO and an adatom, a finer k-mesh than the energies' moved an energy of adsorption by up to 0.02 eV (1.5%), a wider cell (where the site was the same) by 0.02 eV (1.3%), and more held layers by 0.03 eV (2.0%), where the percentages are of those energies' mean size. The solid MoSi2 of a cycle's reactions is the usual form, against which this one's static energy is +0.028 eV an atom in rev-vdW-DF2. The film is taken to be this form of the crystal, though it may grow in another, or be amorphous.", "method": "Plane-wave PAW DFT in our DFT code. rev-vdW-DF2 made the structures and vibrations, from starts that learned potentials proposed, and r²SCAN+rVV10, optB88-vdW and RPBE are single points on those structures. optB88-vdW is close kin to rev-vdW-DF2, so their agreement shows little, and RPBE has no dispersion, so it binds large fragments too weakly. A star marks what is adsorbed. Each fragment is alone in its cell on a clean face, where a film that grows is crowded and rough. Energies are electronic, with no zero-point energy unless they say so. The slab is Mo18Si42, with its lowest 27 atoms held, in a cell of 1.07 nm² by 22.5 Å, with a dipole correction. Its k-mesh is 2×2 shifted for structures and 3×3 for energies, which are extrapolated from a Gaussian smearing of 0.2 eV. Each energy had a search for lower electronic states. rev-vdW-DF2's also tested for a magnet, and the other methods have spin only where it found one. Wavenumbers are with the slab held still, so by the reduced mass the stretch of a bond to one of its atoms is too low, by up to about half where that atom is much the lighter. Reactants and products are each at their lowest found, and apart, from runs that aren't among those timed here. Atoms count as bonded within 1.22 times the sum of their covalent radii plus 0.1 Å, and hollows of different stacking aren't told apart.", "search": "The learned potential PET-MAD began 18 scans and 40 guesses with the bonds half made, and refined the lowest, which it also tried at 24 other places. Another learned potential climbed from 32 copies of the lowest tops. DFT tried 3 of the lowest paths, and a lower one may exist. Moves between sites and conformers are taken to be faster than the step. One calculator jumped between all these structures, which is the likely cause of any warning on its trajectory's energy.", "known_errors": ["Against 15 barriers of small molecules on Ru, Rh, Ir and NiAl, derived from measurements (three are those of functionals that match molecular beams, one of them RPBE), the mean absolute error was 0.41 eV (46% of the mean size) in rev-vdW-DF2, 0.50 (55%) in r²SCAN+rVV10, 0.35 (39%) in optB88-vdW and 0.16 (18%) in RPBE. On average rev-vdW-DF2 put the 7 from the gas 0.56 eV (77%) too low, the 5 splittings on the surface 0.29 eV (31%) too low and the 3 recombinations 0.28 eV (22%) too high. In rev-vdW-DF2, 29 differences between them of over 0.2 eV (0.87 on average) were 58% off, and 86% had the right sign. So rev-vdW-DF2 missed our pass mark (0.2 eV and 25%, with differences under 50% off and 85% right in sign). RPBE met it. Trends between faces are barely tested. No measured case had a halogen, a precursor or a large ligand, or was on Mo or a silicide.", "A random 162 steps were searched again on PET-MAD alone, about three times as hard and from another seed. In rev-vdW-DF2 its top was over 0.1 eV lower (about 14% of a typical barrier) in 24, and that much higher in 11. Only 10 of the lower ones were converged saddles that lead to the products, and those were at most 0.5 eV lower.", "As a test of the program alone, VASP made r²SCAN+rVV10 single points on the same structures for 1099 steps of smaller fragments without spin. Its barriers differed from our DFT code's by a mean 0.004 eV (0.6% of their mean size), and by at most 0.03."], "outcome": "The top is a saddle that was converged on DFT's forces, with a negative curvature along its mode. DFT relaxations from its two sides gave the structures before and after it. Those could stop at 0.05 eV/Å, so either may be a shelf and no true minimum.", "top_above_the_reactants_eV": {"rev-vdW-DF2": 0.0, "r²SCAN+rVV10": 0.0, "optB88-vdW": 0.01, "RPBE": 0.0, "range": "0.01 eV, of values near zero (0.01 eV without RPBE)"}, "reaction_energy_eV": {"rev-vdW-DF2": -0.45, "r²SCAN+rVV10": -0.49, "optB88-vdW": -0.33, "RPBE": -0.4, "range": "0.16 eV, 38% of their mean size (0.16 eV without RPBE)", "signs": "agree"}, "rates": {"about": "By transition-state theory, at kT/h over the highest in free energy of the top and the two sides, with no tunnelling, diffusion or count of equivalent paths. Where two fragments meet, a constant is per site, and is to be multiplied by both coverages. The adsorbate's atoms vibrate harmonically on a rigid slab, with imaginary modes and those under 50 cm⁻¹ raised to that, which understates the entropy of what is loosely bound.", "°C": [200, 300, 400], "forward": {"rev-vdW-DF2_zero_point_change_to_the_top_eV": -0.02, "rev-vdW-DF2_prefactor_over_the_top_at_300_°C_per_s": "3.3e+12", "log10_rate_constant_per_s": {"rev-vdW-DF2": [12.7, 12.7, 12.7], "r²SCAN+rVV10": [12.7, 12.7, 12.7], "optB88-vdW": [12.7, 12.7, 12.7], "RPBE": [12.7, 12.7, 12.7], "range": [0.0, 0.0, 0.0], "range_without_RPBE": [0.0, 0.0, 0.0]}}, "backward": {"rev-vdW-DF2_zero_point_change_to_the_top_eV": 0.02, "rev-vdW-DF2_prefactor_over_the_top_at_300_°C_per_s": "6.9e+12", "log10_rate_constant_per_s": {"rev-vdW-DF2": [7.8, 8.7, 9.3], "r²SCAN+rVV10": [7.4, 8.4, 9.1], "optB88-vdW": [9.0, 9.7, 10.1], "RPBE": [8.3, 9.1, 9.7], "range": [1.6, 1.3, 1.0], "range_without_RPBE": [1.6, 1.3, 1.0]}}}, "in_rev-vdW-DF2": {"apart": {"SiH3*": "Si to 1 Mo and 1 Si; H to 1 Mo", "H*": "H to 1 Mo and 1 Si", "SiH2*": "Si to 2 Mo and 2 Si; H to 1 Mo"}, "along_the_path": {"before": {"eV_against_the_top_on_the_structures_mesh": 0.0, "parting_Si1–H4_Å": 1.66, "bonded": "Si to 1 Mo and 1 Si; H to 1 Mo"}, "top": {"eV_against_the_top_on_the_structures_mesh": 0.0, "parting_Si1–H4_Å": 1.77, "bonded": "Si to 1 Mo and 1 Si; H to 1 Mo"}, "after": {"eV_against_the_top_on_the_structures_mesh": -0.03, "parting_Si1–H4_Å": 2.16, "bonded": "Si to 1 Mo and 1 Si; H to 1 Mo and 1 Si"}}, "at_the_top": {"bonds_to_the_slab_Å": {"Si1–Si(s)": [2.34], "Si1–Mo(s)": [2.65], "H4–Mo(s)": [1.83]}, "own_bonds_Å": {"Si1–H2": 1.5, "Si1–H3": 1.5, "Si1–H4": 1.77}, "bader_charge_e": -0.18, "bader_charges_e": {"Si1": 1.55, "H2": -0.64, "H3": -0.64, "H4": -0.45}, "work_function_eV": {"clean": 5.07, "with_it": 4.88}, "d_band_centre_of_the_bonded_atoms_when_clean_eV": -0.1, "largest_move_of_a_slab_atom_Å": 0.65, "wavenumbers_cm-1": "15i 113 299 374 446 474 632 730 908 1516 2115 2123", "structure_Å": "Si1 0.00 0.00 1.26; H2 0.80 -1.12 1.85; H3 -0.37 0.92 2.39; H4 0.97 1.33 0.61; Mo(s) 0.74 0.85 -1.13; Si(s) -1.94 -0.72 0.17"}}, "run_times": ["a search for a fragment's poses with the learned potential PET-MAD (64 atoms): 103 s on 16 vCPUs (Intel Xeon).", "a search for a step's saddles with the learned potential PET-MAD (64 atoms): 752 s on 16 vCPUs (AMD EPYC).", "rev-vdW-DF2 search for a saddle and its ends in our DFT code, with the learned potential PET-MAD choosing the steps (64 atoms): 407 s on 16 vCPUs (AMD EPYC).", "rev-vdW-DF2 relaxation of a slab in our DFT code (60 atoms): 35 s on 16 vCPUs (Intel Xeon).", "rev-vdW-DF2 single point on a slab in our DFT code, with a search for lower electronic states, 3 runs (60 to 64 atoms): 17 to 202 s each on 16 vCPUs (AMD EPYC).", "r²SCAN+rVV10 single point on a slab in our DFT code, with a search for lower electronic states, 2 runs (60 to 64 atoms): 61 to 68 s each on 16 vCPUs (AMD EPYC).", "optB88-vdW single point on a slab in our DFT code, with a search for lower electronic states, 2 runs (60 to 64 atoms): 24 to 101 s each on 16 vCPUs (AMD EPYC, Intel Xeon).", "RPBE single point on a slab in our DFT code, with a search for lower electronic states, 2 runs (60 to 64 atoms): 32 to 34 s each on 16 vCPUs (AMD EPYC, Intel Xeon).", "searches for saddles and their ends with a learned potential, and not DFT (64 atoms): 19 s on one shared H100.", "rev-vdW-DF2 force constants of an adsorbate by finite differences in our DFT code (64 atoms): 317 s on 16 vCPUs (AMD EPYC)."]}